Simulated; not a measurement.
{"material": "amorphous As₂₈Ge₁₇Se₅₅", "nominal_atomic_percent": {"As": 28.0, "Ge": 17.0, "Se": 55.0}, "how_its_cells_were_made": "A learned potential (a NEP) cooled 6 melts of about 100 atoms (starting temperature 1200 K) at 0.7 K/ps, under 0.3 GPa, and another, PET-MAD, annealed them. VASP, in r²SCAN+rVV10 without spin, then relaxed each glass's atoms and volume at 0 K. The melts were cooled under a load, which was chosen to bring six trial glasses near their measured densities. So fast a quench leaves more disorder than a real glass has, and the composition may really crystallise or unmix.", "cells": 6, "density": {"method": "The volume that VASP's r²SCAN+rVV10 gave after the learned potential's quench.", "known_error": "It was about 4% under the measured density in 32 chalcogenide glasses and films.", "g_per_cm3": 4.35}, "thermal_conductivity": {"method": "Calculated by the harmonic theory of Allen and Feldman, in r²SCAN+rVV10 without spin, by our plane-wave PAW DFT code. That relaxed each cell's atoms again at its volume, to 0.003 eV/Å, and found its force constants by perturbation theory, at 300 eV and Γ. They were interpolated to 4×4×4 wavevectors, with the long-ranged forces of the Born charges. Those forces are left out in cell 4, where the filled and empty levels at that k-point, which may be a defect's, lie within 0.5 eV, and the levels there are smeared by 0.05 eV. A mode's diffusivity sums its couplings to the others by the heat flux, and we gave that sum's delta function a Gaussian's standard deviation of 0.41 to 0.42 meV, which is four spacings of the lower half of the modes. The modes have Bose–Einstein statistics, and the structure is frozen at every temperature. Anharmonicity, the long free paths of sound waves, any electrons' heat and a film's interfaces are left out.", "known_error": "It usually reads low, and it failed its check on changes. For about 35 chalcogenide glasses and films at room temperature, it gave a median of about 0.75 of the measured value, and 0.6 to 1.15 for eight in ten. Most bulk selenides read about 0.7, as did Ge₂Sb₂Te₅, the best-measured film, while one laboratory's films and two Te-rich glasses mostly read high. It followed the changes among bulk Ge–Ga–Se glasses, but among like tellurides it did worse than assuming none. Other temperatures are unchecked, and many such glasses soften or crystallise below 600 K.", "numerical_tests": "In tests on about ten chalcogenide cells, another k-point moved the value at 300 K by up to 4%, and the recommended 500 eV by about 1% at most. Leaving out the Born charges' forces lowered it by 2 to 6%. VASP's force constants, with our own sum, gave 7% more in one cell. Twice the atoms moved GeSe₂'s by −1 ± 3%.", "at_300_k_w_per_m_k": 0.144, "its_standard_error_over_the_cells": 0.003, "by_cell_at_300_k_w_per_m_k": {"1": 0.152, "2": 0.156, "3": 0.143, "4": 0.14, "5": 0.137, "6": 0.135}, "thermal_diffusivity_at_300_k_mm2_per_s": 0.108, "by_temperature_w_per_m_k": {"100 K": 0.129, "150 K": 0.137, "200 K": 0.141, "250 K": 0.143, "300 K": 0.144, "400 K": 0.145, "500 K": 0.145, "600 K": 0.146}}, "minimum_thermal_conductivity": {"method": "Cahill and Pohl's formula, for comparison, with the speeds of sound from Voigt's averages of VASP's r²SCAN+rVV10 elastic constants. For those a learned potential proposed how the ions follow a strain.", "known_error": "It reads high. For about 35 chalcogenides, the value at 300 K was a median 1.3 times the measured one, and 1.1 to 2.1 for eight in ten. Such cells' Young's moduli average about 14% under the measured ones, so the speeds are probably a little low.", "longitudinal_and_transverse_speeds_km_per_s": [2.25, 1.23], "at_300_k_w_per_m_k": 0.27, "at_high_temperature_w_per_m_k": 0.28}, "thermodynamics": {"method": "Our harmonic sums over the same r²SCAN+rVV10 modes of our DFT code, at constant volume.", "known_error": "They weren't checked against measurements. They leave out anharmonicity, expansion, the glass transition and the configurational entropy.", "heat_capacity_j_per_g_k": {"100 K": 0.22, "150 K": 0.265, "200 K": 0.288, "250 K": 0.3, "300 K": 0.307, "400 K": 0.315, "500 K": 0.318, "600 K": 0.32}, "vibrational_entropy_at_300_k_j_per_k_and_mole_of_atoms": 40.3, "zero_point_energy_mev_per_atom": 27.7}, "vibrations": {"method": "Our sums over the same harmonic r²SCAN+rVV10 modes and Allen–Feldman diffusivities of our DFT code, with the cells pooled. A participation ratio is 1 where all atoms share a mode's energy equally.", "known_error": "They weren't checked against measurements. In four cells of various glasses, VASP's wavenumbers agreed within about 5 cm⁻¹ (root mean square). So small a cell describes the lowest band poorly, and overstates a localised mode's participation ratio.", "columns": ["per cent of the modes", "their mean diffusivity in mm²/s", "per cent of the conductivity at 300 K", "their mean participation ratio at Γ", "per cent of the infrared intensity at Γ, by the Born charges of cells 1, 2, 3, 5 and 6"], "by_wavenumber_per_cm": {"0 to 20": [2.7, 0.42, 11.0, 0.38, 0.1], "20 to 40": [8.2, 0.289, 23.1, 0.46, 0.7], "40 to 60": [9.7, 0.214, 20.3, 0.45, 1.3], "60 to 80": [10.1, 0.157, 15.5, 0.46, 2.2], "80 to 100": [10.1, 0.115, 11.2, 0.43, 3.3], "100 to 120": [7.9, 0.082, 6.1, 0.38, 3.1], "120 to 140": [5.6, 0.052, 2.8, 0.3, 2.5], "140 to 160": [2.8, 0.022, 0.6, 0.16, 1.4], "160 to 180": [1.1, 0.011, 0.1, 0.07, 3.6], "180 to 200": [5.0, 0.02, 0.9, 0.11, 7.7], "200 to 220": [5.1, 0.02, 0.9, 0.11, 12.5], "220 to 240": [7.8, 0.027, 1.9, 0.16, 19.7], "240 to 260": [8.9, 0.032, 2.5, 0.2, 16.2], "260 to 280": [7.0, 0.03, 1.8, 0.17, 11.6], "280 to 300": [5.6, 0.021, 1.0, 0.11, 10.0], "300 to 320": [2.4, 0.014, 0.3, 0.08, 4.0], "320 to 340": [0.1, 0.004, 0.0, 0.05, 0.0]}}, "dielectric_response": {"method": "Perturbation theory in r²SCAN+rVV10 by our DFT code, on one shifted k-point, with the ions' part from the harmonic modes at Γ. One soft mode can dominate that part in a cell, so these are medians over cells 1, 2, 3, 5 and 6.", "known_error": "These weren't checked against measurements, and defect levels in a quenched cell's gap can inflate them. In 99 chalcogenide cells the electronic constant was a median 6% above that of a method in VASP, and the static one 9%. In cell 2, the program warned that the k-points may be too few for this response.", "electronic_dielectric_constant": 7.74, "static_dielectric_constant": 11.5, "mean_born_charges_e": {"As": 1.1, "Ge": 2.33, "Se": -1.29}}, "run_times": ["r²SCAN+rVV10 relaxation, perturbation theory with a field and Allen–Feldman sums in our DFT code, 5 runs (100 atoms): 980 to 1,123 s each on 16 vCPUs (AMD EPYC).", "r²SCAN+rVV10 relaxation, perturbation theory and Allen–Feldman sums in our DFT code (100 atoms): 929 s on 16 vCPUs (AMD EPYC)."]}